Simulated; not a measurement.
{"material": "P4/nmm LaOF(001) on I4₁/amd Mo₂N(001)", "what": "A dielectric film's permittivity, and the inverse capacitance of its ideal interface, calculated in r²SCAN+rVV10", "check_against_measurements": "The interface capacitance from this method failed its check against measurements, so it is only an ideal, abrupt interface's and shouldn't be taken for a real device's. On six measured capacitors it did worse than guessing, being about 60 m²/F too low for two of amorphous Al₂O₃, for which sapphire stood in, and from 7 too low to 9 too high for the others. The permittivities were far better than guessing, but also missed the bars that were set beforehand: the static one through a few crystals with soft modes, and the electronic one narrowly.", "cell": {"method": "Both lattices are from r²SCAN+rVV10 in VASP, and the electrode is strained to fit the film. This is the pair's smallest fit, whose faces needn't be those that would grow. The learned potential PET-MAD, with D3's dispersion, relaxed 32 placings and chose the endings and how the two lie. r²SCAN+rVV10 in our DFT code then relaxed the stack to 0.01 eV/Å, within any symmetry that it nearly had, and with the electrode's last 3 Å held where that potential left it. The DFT runs have no spin. It wasn't searched for unstable modes, and nothing tests whether the two would react.", "film": {"bulk_lattice_lengths_A": [4.059, 4.059, 5.797], "atoms": 24, "thickness_between_outer_atoms_A": 22.3, "plane_at_the_interface_before_relaxing": "1 F"}, "electrode": {"bulk_lattice_lengths_A": [4.255, 4.255, 7.913], "atoms": 18, "thickness_between_outer_atoms_A": 11.0, "plane_at_the_interface_before_relaxing": "2 Mo and 1 N", "strain_in_the_plane": "−4.6% and −4.6%"}, "shortest_distance_across": "2.15 Å, from the electrode's Mo to the film's F"}, "definitions": "The permittivity is along the film's normal. For a film of thickness t, 1/C per area is t/(ε ε₀) plus this one interface's inverse capacitance, and a capacitor's other interface adds its own. t counts from where the film would begin if all its atoms had the density of its middle, and each Å by which that plane is moved into the film adds 11.29/ε m²/F. A negative value only means that the film acts thinner than t. The added oxide thickness is the same quantity in Å of SiO₂. The electrode's imperfect screening is included. A small part of that, the Fermi level's rise within its bands, was worked out from its levels outside the program. Here t counts from 1.26 Å above the electrode's highest atom. Our DFT code's own output counts t from the input's dielectric_boundary, midway between the two sides, and lacks that small part, so it prints another value.", "with_relaxed_ions": {"method": "r²SCAN+rVV10, on 7×7 k-points with 0.15 eV of Gaussian smearing. A charged sheet over the film draws in 3×10¹² electrons per cm², and the values come from a straight line through the potential's change in the film. The ions relax in its field, at 0 K, with the film free along its normal and in shear but clamped in its plane. Constant forces cancel those that the first relaxation left.", "program": "Our DFT code (PAW, 500 eV)", "known_error": "The permittivity was a median of 4% from measurements at room temperature, on 39 crystals, but four of the five measured above 30 came out 18 to 110% too high. The inverse capacitance failed its check, and in trials on about 40 stacks a thicker film, a tighter relaxation or an electrode's finer k-mesh moved it by up to 0.8 m²/F, but for one that then fell into another structure.", "warnings": ["Some of these results are doubtful; see the notes after them."], "errors_from_the_lines_bend_and_any_leak_alone": {"permittivity": 0.5, "inverse_capacitance_m2_per_F": 0.6}, "static_permittivity": 10.7, "inverse_interface_capacitance_m2_per_F": 0.0, "added_oxide_thickness_A": 0.0, "notes_on_the_results": {"warnings": ["The gate stack's results may be inaccurate because the permittivity varies by 4.8% near the middle of the film. Use a thicker film of one material."]}}, "with_frozen_ions": {"method": "r²SCAN+rVV10, on 7×7 k-points with 0.15 eV of Gaussian smearing. A charged sheet over the film draws in 3×10¹² electrons per cm², and the values come from a straight line through the potential's change in the film. The ions are frozen.", "program": "Our DFT code (PAW, 500 eV)", "known_error": "The permittivity was 5% too high on average, against 36 measured crystals. This inverse capacitance wasn't compared with measurements. A k-mesh twice as fine moved it by up to 0.3 m²/F on ten electrodes. VASP repeated it within 0.5 on five of the six stacks that had a value in both codes.", "warnings": ["Some of these results are doubtful; see the notes after them."], "errors_from_the_lines_bend_and_any_leak_alone": {"permittivity": 0.06, "inverse_capacitance_m2_per_F": 0.8}, "electronic_permittivity": 3.15, "inverse_interface_capacitance_m2_per_F": -1.6, "added_oxide_thickness_A": -0.6, "notes_on_the_results": {"warnings": ["The gate stack's results may be inaccurate because the permittivity varies by 1.8% near the middle of the film. Use a thicker film of one material."]}}, "bulk_crystal": {"method": "The dielectric response of the film's bulk crystal in r²SCAN+rVV10, along the film's normal, at 0 K and in a fixed cell", "program": "our DFT code", "known_error": "Against measurements, the electronic value was 5% too high on average (41 crystals). The static one was a median of 5% off (43), but up to 60% too high where a mode is soft, and over three times too high in rutile.", "pressure_at_this_lattice_GPa": 0.3, "static_permittivity": 10.7, "electronic_permittivity": 3.15}, "structure": {"about": "As relaxed above. The first 24 atoms are the film's.", "cell_in_the_plane_A": [[4.059, 0.0], [0.0, 4.059]], "symbols": "F La O O La F F La O O La F F La O O La F F La O O La F Mo N Mo Mo N Mo Mo N Mo Mo N Mo Mo N Mo Mo N Mo", "positions_A": "-0.32 4.07 41.22; 3.75 2.04 39.88; 3.75 0.01 38.47; 1.72 2.04 38.75; 1.72 4.07 37.34; -0.31 0.01 35.64; 1.72 2.04 35.76; -0.31 2.04 34.05; -0.31 0.01 32.77; 1.72 2.04 32.81; 1.72 0.01 31.53; -0.31 0.01 29.87; 1.72 2.04 29.90; -0.31 2.04 28.24; -0.31 0.01 26.97; 1.72 2.04 26.99; 1.72 0.01 25.73; -0.32 0.01 24.06; 1.71 2.04 24.11; -0.31 2.04 22.43; -0.30 0.01 21.13; 1.70 2.04 21.24; 1.78 0.01 19.94; 3.01 2.04 18.89; 2.76 0.01 6.40; 2.76 2.04 6.00; 0.73 2.04 6.38; 0.73 0.01 8.18; 2.76 0.01 8.45; 2.76 2.04 8.31; 0.73 2.04 10.55; 0.73 0.01 10.35; 2.76 0.01 10.67; 2.76 2.04 12.42; 0.73 2.04 12.76; 0.73 0.01 12.53; 2.76 0.01 14.79; 2.77 2.04 14.58; 0.74 2.04 14.95; 0.73 0.01 16.61; 2.76 0.01 17.03; 2.79 2.04 16.75"}, "run_times": ["structure search with the learned potential PET-MAD and D3 (42 atoms): 136 s on 16 vCPUs (AMD EPYC).", "r²SCAN+rVV10 relaxation of the stack in our DFT code (42 atoms): 185 s on 16 vCPUs (AMD EPYC).", "r²SCAN+rVV10 gating of the stack with frozen ions in our DFT code (42 atoms): 361 s on 16 vCPUs (Intel Xeon).", "r²SCAN+rVV10 gating of the stack with relaxed ions in our DFT code (42 atoms): 831 s on 16 vCPUs (AMD EPYC).", "r²SCAN+rVV10 dielectric response of the bulk crystal in our DFT code (6 atoms): 29 s on 16 vCPUs (AMD EPYC)."]}